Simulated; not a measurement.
{"film": "amorphous In–Ga oxide (In:Ga = 2:1)", "defect": "one added H", "method": "Plane-wave PAW DFT in VASP 6.6.1, with the potentials In_d, Ga_d_GW, Zn, O and H, at 450 eV, in a periodic amorphous cell of about 72 metal atoms, made self-consistent at the one k-point (¼, ¼, ¼). Each run begins with a rough one in PBEsol, which in a charged cell gives a BRMIX warning, as it starts from neutral atoms. Every run is a single point at a structure that r²SCAN relaxed in our DFT code, in a cell that a learned potential had quenched. A defect's structure is a minimum from a search about one site. It needn't be the lowest there, nor its charge the stable one. The cell has one defect for about 100 O, and a uniform background cancels any charge. Its O are matched to the perfect film's by the least movement, which also names any vacant site, and a distance from the defect is from the nearest of that site and its H. r²SCAN and LAK are meta-GGAs, and HSE06 is a screened hybrid. A quadrupole coupling, as NMR sees it, is C_Q = eQV_zz/h, where V_zz is the largest principal value in size of the electric field gradient at the nucleus, with the atoms at rest and no spin. η is that tensor's asymmetry, from 0 to 1, and near 1 the sign of C_Q means little. Q is 2.85783 for ²H, −25.58 for ¹⁷O, 772 for ¹¹⁵In, 107 for ⁷¹Ga and 122 for ⁶⁷Zn, in mb (Pyykkö, Mol. Phys. 116, 1328, 2018), the last good to 8%. The cores are frozen, so their polarisation is left out. The atoms described are any H, any hydroxyl's O, the nearest metal to any H on metal and, where electrons are trapped, the nearby metal or pair of metals whose spheres gain most s electrons in r²SCAN. Beside an H, those must also match the metals that hold the electrons in our DFT code. If that leaves no O or no metal, the most changed one is added, which is that within 4 Å whose 1s level the defect moves most, up or down. In, Ga and Zn count as bonded to O within 2.65, 2.35 and 2.5 Å, and to H within 2.45, 2.2 and 2.25, and H to O within 1.3.", "film's_making": "The film is modelled by 8 cubic, periodic and stoichiometric cells of 180 atoms, with no surface and no hydrogen of their own. A learned potential cooled each from a melt, at 10 K/ps from 1,900 to 700 K, at no pressure. r²SCAN relaxed the cells to zero pressure, though a cube keeps a shear stress of about 1 GPa, and aged them: it put a vacancy (neutral, and +2) or a proton at each O, or a hydride beside each metal atom, relaxed, undid that and relaxed again, and kept any form that was over 0.04 eV lower with no O–O or metal–metal bond. A wider search can still find lower ones. A sputtered or ALD film isn't made so, and its structure may differ.", "known_errors": "Against PySCF's r²SCAN with all electrons in 11 small molecules, the gradients at In, Ga and Zn were on average 10 to 12% too small with the usual potentials, and 2 to 4% with semicore ones, which free the next s and p shells. With either they were about 4% too small at O, and 3% too large at H. In four cells of amorphous InGaZnO₄, semicore potentials raised In's by 10%, Ga's by 9% and Zn's by 4%. No value here is corrected for that. In five defects' cells with the usual potentials, a cutoff of 600 eV or four k-points moved an element's in r²SCAN by under 1% on average. No larger cell was tried, and no second code has repeated a film.", "lab_check": "Against seven measured couplings of Zn, Ga and O in crystalline oxides and hydroxides, r²SCAN's median miss was 20%, which misses our bar of 15%, LAK's 20% and HSE06's 18%. r²SCAN's were 20 to 26% too small at three Ga, 43% at the one Zn, and up to 17% too large at three O. With semicore potentials, which we tried afterwards, its median miss was 18%. We found none at In or H, or in a film.", "series": "Quadrupole couplings: added H atoms in amorphous In–Ga oxide (In:Ga = 2:1)", "cell": {"name": "cell 5, site 170", "atoms_with_no_defect": "In48 Ga24 O108", "side_Å": 13.2, "film's_density_g/cm³": 6.44}, "charge": "−1", "hydrogen_is": "a hydroxyl", "atoms_within_4_Å_of_the_defect_or_described_below,_by_their_numbers_in_this_cell,_xyz_in_Å": "H 180: 0.00 0.00 0.00; O 170: 0.83 -0.52 0.10; O 81: -1.29 1.29 -0.52; Ga 60: 1.49 -0.66 1.92; In 9: 0.30 -2.55 -0.75; O 112: 1.30 0.58 -2.36; In 14: 2.41 1.23 -0.73; O 116: 2.23 1.13 1.42; O 142: -0.27 1.36 2.57; In 0: -0.31 1.92 -2.27; O 138: -0.03 -1.55 2.63; In 27: -1.56 2.38 1.23; Ga 68: -2.33 -2.32 0.18; O 129: -2.79 -1.17 1.77; In 21: -3.12 0.63 -1.46; O 144: 1.25 3.18 -0.87; O 163: -1.79 0.40 -3.05; In 28: -1.58 -0.14 3.30; O 149: 2.25 -2.28 -1.77; O 113: 2.75 -2.00 1.43; O 95: -3.64 -1.28 -0.78", "about_this_form": ["In r²SCAN this form's highest filled level lies over the conduction edge or within 0.3 eV of it, so in a larger cell the band may take its electrons.", "Its H is bonded as at charge +1, and metals nearby trap the two further electrons. Except in Ga-rich films with no In, such forms nearly always lie over their site's form at +1 in HSE06, even with the Fermi level at the conduction edge.", "The film doesn't go back once this defect is undone, so its changes include a lasting rearrangement."], "nuclei": [{"nucleus": "²H of atom 180", "is": "a hydroxyl's H", "neighbours_(and_how_many_O_each_metal_has)": "nearest O at 0.983 and 1.90 Å; its O has Ga at 1.94 Å (5 O), In at 2.26 Å (4 O), In at 2.50 Å (6 O)", "C_Q_MHz": {"r²SCAN": 0.238, "LAK": 0.237, "HSE06": 0.24}, "η": {"r²SCAN": 0.02, "LAK": 0.02, "HSE06": 0.02}}, {"nucleus": "¹⁷O of atom 170", "is": "a hydroxyl's O", "neighbours_(and_how_many_O_each_metal_has)": "Ga at 1.94 Å (5 O), In at 2.26 Å (4 O), In at 2.50 Å (6 O); H at 0.983 Å", "from_the_defect_Å": 0.98, "in_the_perfect_film": "Ga at 1.92 Å (5 O), Ga at 1.94 Å (4 O), In at 2.06 Å (5 O)", "moved_from_there_Å": 2.4, "in_the_perfect_film_in_r²SCAN": {"C_Q_MHz": 6.2, "η": 0.2}, "C_Q_MHz": {"r²SCAN": -5.79, "LAK": -6.09, "HSE06": -5.85}, "η": {"r²SCAN": 0.34, "LAK": 0.31, "HSE06": 0.34}}, {"nucleus": "¹¹⁵In of atom 9", "is": "a metal with a share of the trapped electrons", "neighbours": "O at 2.22, 2.26, 2.28 and 2.49 Å; nearest metal Ga at 2.80 Å", "from_the_defect_Å": 2.67, "in_the_perfect_film": "O at 2.06, 2.09, 2.13, 2.15 and 2.42 Å; nearest metal Ga at 3.07 Å", "moved_from_there_Å": 0.52, "s_electrons_gained_in_r²SCAN": 0.17, "in_the_perfect_film_in_r²SCAN": {"C_Q_MHz": 260, "η": 0.46}, "C_Q_MHz": {"r²SCAN": 376, "LAK": 377, "HSE06": 393}, "η": {"r²SCAN": 0.61, "LAK": 0.68, "HSE06": 0.65}}, {"nucleus": "⁷¹Ga of atom 68", "is": "a metal with a share of the trapped electrons", "neighbours": "O at 1.93, 1.94, 2.02 and 2.04 Å; nearest metal In at 2.80 Å", "from_the_defect_Å": 3.29, "in_the_perfect_film": "O at 1.88, 1.89, 1.92, 1.97 and 2.10 Å; nearest metal Ga at 3.16 Å", "moved_from_there_Å": 0.23, "s_electrons_gained_in_r²SCAN": 0.07, "in_the_perfect_film_in_r²SCAN": {"C_Q_MHz": -16.4, "η": 0.63}, "C_Q_MHz": {"r²SCAN": -9.9, "LAK": -9.3, "HSE06": -10.1}, "η": {"r²SCAN": 0.75, "LAK": 0.97, "HSE06": 0.78}}], "other_atoms_within_4_Å": {"columns": "the atom (and its neighbours), its distance from the defect in Å, C_Q in MHz in the perfect film in r²SCAN, the same here in r²SCAN, LAK and HSE06, and η here in r²SCAN", "rows": ["O 81 (In3) 1.90 5.62 3.30 3.03 3.51 0.34", "Ga 60 (5 O) 2.52 13.5 14.1 14.1 14.4 0.51", "O 112 (In3) 2.76 5.44 6.58 6.17 6.82 0.41", "In 14 (6 O, was 5 O) 2.80 161 -199 -197 -209 0.75", "O 116 (In2Ga2) 2.88 1.34 1.83 1.89 1.76 0.74", "O 142 (In3, was In3Ga) 2.92 2.72 3.96 3.64 4.21 0.57", "In 0 (6 O) 2.99 322 318 314 332 0.17", "O 138 (InGa2) 3.05 4.21 5.84 5.49 6.06 0.48", "In 27 (5 O) 3.10 52 -165 -162 -174 0.28", "O 129 (In2Ga2) 3.50 3.01 -2.24 -2.11 -2.16 0.81", "In 21 (5 O) 3.50 -149 -246 -244 -258 0.15", "O 144 (In3Ga) 3.52 -3.46 -3.36 -3.15 -3.50 0.55", "O 163 (In3Ga, was In2Ga) 3.56 3.33 3.05 2.89 3.11 0.72", "In 28 (7 O, was 6 O) 3.66 240 156 155 165 0.74", "O 149 (In4) 3.66 -1.41 1.76 1.65 1.87 0.10", "O 113 (In2Ga) 3.69 4.69 4.21 3.90 4.44 0.41", "O 95 (In2Ga, was In3Ga) 3.94 4.54 5.05 4.74 5.23 0.24"]}, "run_times": ["r²SCAN ground state, with core levels and field gradients, in VASP, 2 runs (180 to 181 atoms): 672 to 858 s each on 16 vCPUs (AMD EPYC).", "LAK ground state, with core levels and field gradients, in VASP (181 atoms): 774 s on 16 vCPUs (Intel Xeon).", "HSE06 ground state, with core levels and field gradients, in VASP (181 atoms): 2,713 s on 16 vCPUs (AMD EPYC)."]}